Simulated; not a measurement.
{"formula": "CsMo3Te3", "space_group": "P6_3/m", "property": "relaxed structure and formation energy", "method": {"name": "r²SCAN+rVV10", "program": "dft", "known_error": "On compounds with a large volume per atom in our tests, it missed measured formation enthalpies by 0.06 eV per atom and volumes by 1.7% on average. Its competing phases and elements may have used any of our builds. Put on one zero, their energies agreed within 0.13 meV per atom in nine of ten, but about one magnetic run in fifty ended in another state."}, "notes": ["A learned potential took the relaxation's first steps, and DFT finished it. No distortion of lower symmetry was looked for, except any that an order of spins or orbitals brings, so the crystal may be unstable against one.", "The values with spin–orbit coupling rest on a further run, with no atom moved. All the others leave it out.", "The hull is built from a list of measured and predicted phases of these elements, in the same method. Most of those were relaxed by a learned potential and then loosely by DFT, which in a few left the potential's cell as it was.", "In our tests the cohesive energies of 22 transition metals missed by 0.4 eV per atom on average, and a compound carries its elements' errors in proportion.", "The formation energy is relative to bcc Cs, bcc Mo and trigonal Te.", "Our list of phases has no other structure of this formula, so none was compared.", "The relaxed crystal is itself among the listed phases, one from the Materials Project."], "caution": "Some of these results are doubtful; see the notes after them.", "values": {"formation_energy_eV_per_atom": -0.608, "energy_above_hull_meV_per_atom": 0, "cohesive_energy_eV_per_atom": 4.36, "band_gap_eV": 0.0, "states_at_fermi_level_per_eV_per_atom": 0.12, "unenhanced_sommerfeld_coefficient_mJ_per_K2_per_mol_of_atoms": 0.29, "density_g_per_cm3": 6.53, "volume_Å3_per_atom": 29.21, "magnetic_order": "none", "formation_energy_with_spin_orbit_eV_per_atom": -0.601, "band_gap_with_spin_orbit_eV": 0.0, "states_at_fermi_level_with_spin_orbit_per_eV_per_atom": 0.12, "dimensions_of_bonding": 3, "is_polar": false, "nearest_neighbours_Å": {"Mo–Mo": 2.64, "Mo–Te": 2.82, "Cs–Te": 3.83}, "neighbours": {"Cs": "9 Te (3 at 3.83 and 6 at 3.86 Å)", "Mo": "6 Mo (2 at 2.64 and 4 at 2.75 Å) and 4 Te (1 at 2.82, 1 at 2.83 and 2 at 2.88 Å)", "Te": "4 Mo (1 at 2.82, 1 at 2.83 and 2 at 2.88 Å) and 3 Cs (1 at 3.83 and 2 at 3.86 Å)"}, "lowest_mixture_of_other_formulas": [{"formula": "Cs3Mo12Te13", "space_group": "R-3", "share_of_atoms": 0.857, "formation_energy_eV_per_atom": -0.537, "structure_is_from": "the Materials Project"}, {"formula": "Cs5Te3", "space_group": "I4/m", "share_of_atoms": 0.082, "formation_energy_eV_per_atom": -1.231, "structure_is_from": "the Materials Project"}, {"formula": "Mo", "share_of_atoms": 0.061}], "energy_above_that_mixture_meV_per_atom": -48}, "structure": {"cell": {"a": 10.143, "c": 4.589}, "sites": [["Cs", "2c", "1/3", "2/3", 0.25], ["Mo", "6h", 0.0226, 0.1603, 0.25], ["Te", "6h", 0.3428, 0.2941, 0.25]], "relaxed_in": "r²SCAN+rVV10", "before_relaxation": {"source": "a calculated one from the Open Quantum Materials Database", "space_group": "P6_3/m", "cell": {"a": 10.244, "c": 4.627}, "sites": [["Cs", "2c", "1/3", "2/3", 0.25], ["Mo", "6h", 0.022, 0.1602, 0.25], ["Te", "6h", 0.3399, 0.2931, 0.25]]}}, "notes_on_the_results": {"notes": ["The states at the Fermi level are averaged over about 0.1 eV. Its bands overlap so little that this average may be what gives it most of them, so they and the Sommerfeld coefficient are only rough.", "Through its 4 Te, Mo shares edges with 4 Mo, and corners with 4 Mo (Mo–Te–Mo 56 to 106°). That count leaves out Cs.", "No lower state came from starting with parallel spins.", "It has no gap, as the valence and conduction bands overlap, by at least 0.04 eV.", "With spin–orbit coupling it has no gap, as the valence and conduction bands overlap by at least 0.03 eV. Without it there is none, as they overlap by at least 0.04 eV. The two overlaps come from different k-points, so a change in them needn't all be the coupling's.", "Its bands, in r²SCAN+rVV10, touch or overlap only slightly, and that functional can close a real gap."]}, "run_times": {"relaxation_and_ground_state": ["r²SCAN+rVV10 single point, 3 runs (14 atoms): from 14 s (128 k-points, light settings) to 31 s (45 k-points, spin-polarised) on 4 vCPUs (AMD EPYC), summing to 63 s.", "r²SCAN+rVV10 single point, 3 runs (14 atoms): from 11 s (128 k-points, spin-polarised, light settings) to 12 s (275 k-points) on 16 vCPUs (AMD EPYC), summing to 34 s.", "r²SCAN+rVV10 relaxation (14 atoms, 63 k-points, 5 steps): 12 s on 16 vCPUs (AMD EPYC).", "r²SCAN+rVV10 single point with band energies, 3 runs (14 atoms, 63 k-points): from 9 s (bands at 21 k-points) to 21 s (bands at 229 k-points) on 16 vCPUs (AMD EPYC), summing to 44 s.", "r²SCAN+rVV10 single point with density of states (14 atoms, 63 k-points, 504-point k-mesh for the density of states): 14 s on 16 vCPUs (AMD EPYC).", "r²SCAN+rVV10+SOC single point with density of states (14 atoms, 63 k-points, 504-point k-mesh for the density of states): 38 s on 16 vCPUs (AMD EPYC).", "r²SCAN+rVV10+SOC single point with band energies (14 atoms, 63 k-points, bands at 7 k-points): 23 s on 16 vCPUs (AMD EPYC).", "Together these used 48 vCPU-minutes."]}}